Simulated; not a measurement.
{"formula": "Mg2InSbN4", "space_group": "Pmn2_1", "property": "refractive index and optical absorption", "method": {"name": "r²SCAN by independent particles, moved to HSE06's gap, without excitons, local fields, phonons or spin–orbit coupling", "program": "dft", "known_error": "In our tests on 54 crystals with direct gaps over 1.2 eV, it missed the refractive index measured below the gap by 3% on average, while Abbe numbers were about a quarter too high, and absorption near the edge was often only half the measured."}, "notes": ["If p, d or f levels of Sb form a band edge, spin–orbit coupling mixes them, which can shrink the spread between polarisations.", "The onsets share the error of HSE06's gap. In our tests on 150 semiconductors to which it gave 1 to 4 eV, HSE06 missed the measured gap by 0.3 eV on average, and was up to about 1 eV too narrow in ionic ones.", "The remaining notes are on the crystal's structure and ground state.", "The gap in r²SCAN is typically 20 to 30% too narrow, by our tests."], "structure": {"cell": {"a": 6.831, "b": 5.943, "c": 5.486}, "sites": [["Mg", "4b", 0.2492, 0.167, 0], ["In", "2a", 0, 0.335, 0.4988], ["Sb", "2a", 0, 0.6702, 0.9952], ["N", "2a", 0, 0.349, 0.1021], ["N", "2a", 0, 0.6778, 0.6319], ["N", "4b", 0.2355, 0.8337, 0.1176]], "relaxed_in": "r²SCAN", "starting_structure": "a calculated one from the Alexandria database"}, "values": {"refractive_index_at_long_wavelengths": 2.27, "electronic_permittivity": 5.16, "refractive_index_at_589_nm": 2.45, "refractive_index_at_589_nm_by_polarisation": {"along a": 2.46, "along b": 2.41, "along c": 2.48}, "birefringence_at_long_wavelengths": 0.035, "birefringence_at_589_nm": 0.072, "abbe_number": null, "onset_of_direct_absorption_at_1_per_μm_eV": 2.29, "onset_above_band_gap_eV": 0.05, "onset_of_direct_absorption_at_10_per_μm_eV": 3.23, "direct_absorption_at_589_nm_per_μm": 0, "efficiency_of_an_ideal_solar_cell_0.5_μm_thick_by_direct_absorption_percent": 16.3}, "ground_state": {"method": "r²SCAN", "program": "dft", "energy_above_hull_meV_per_atom": 7, "magnetic_order": "none"}, "notes_on_the_results": {"notes": ["Every transition is moved up by 0.71 eV, which makes the least direct gap 2.24 eV, as in HSE06. That is also its band gap.", "The transition across r²SCAN's least direct gap, at Γ, is allowed: its Kane energy 2|p|²/m is 2.7 eV, as a mean over polarisations (0.00 along a, 0.00 along b and 8.1 along c). Another strong transition lies only 0.08 eV higher, and isn't counted.", "Some polarisation reaches 1 per μm at 2.25 eV, and at 2.36 eV all of them do, a spread of 0.10 eV. By axis, it is first reached at 2.31 eV along a, 2.36 eV along b and 2.25 eV along c.", "Up to 9 eV, the mean ε₂, smoothed, has a peak of 5.4 at 5.8 eV.", "The mean index rises by 0.1530 from 656 to 486 nm, for an Abbe number of 9.5, which doesn't count, since the crystal absorbs at or near those wavelengths.", "Sunlight (AM1.5G) offers 9.9 mA/cm² above the band gap of 2.24 eV, of which a film 500 nm thick on a mirror, with no reflection at its front, absorbs 9.1. With only the radiative loss of a perfect absorber with that gap, a film's efficiency would be 16.3%."]}, "run_times": {"this_property": ["HSE06 single point (16 atoms, 54 k-points): 55 s on 16 vCPUs (AMD EPYC).", "r²SCAN single point with independent-particle optics, 2 runs (16 atoms, 72 k-points): 30 s (1 k-point for the optics, 24 empty bands) and 6.9 min (49 empty bands) on 4 vCPUs (AMD EPYC).", "Together these used 44 vCPU-minutes."]}}